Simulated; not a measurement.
{"formula": "HfMo2O8", "space_group": "P-31c", "property": "band gap under pressure", "method": {"name": "r²SCAN+rVV10, from cells of slightly less and more volume with the shape and atoms relaxed, at 0 K", "program": "dft", "known_error": "In our tests of r²SCAN on nine mostly stiff crystals without moments, the gap's dE/d ln V was on average 1.0 eV from the measured one and its dE/dP 7 meV per GPa, though a soft crystal's error per GPa can be many times that."}, "notes": ["Its molecules, chains or layers are only weakly bound to one another, so the modulus, and any slope per GPa, is rough.", "The slopes leave out spin–orbit coupling, which can change them.", "The remaining notes are on the crystal's structure and ground state.", "A real form can lie above another if it is made at high pressure or temperature. DFT can also misrank two forms, as r²SCAN puts rutile above anatase, and hcp Co above bcc.", "In a wide-gap oxide of Ti, V, Nb, Ta, Mo or W, the gap in r²SCAN+rVV10 is typically 0 to 15% below the measured edge of absorption, by our tests."], "caution": "Some of these results are doubtful; see the notes after them.", "values": {"gap_slope_with_pressure_meV_per_GPa": -12.6, "gap_slope_with_log_volume_eV": 0.35, "least_direct_gap_slope_with_log_volume_eV": -0.09, "hydrostatic_bulk_modulus_GPa": 27.9}, "structure": {"cell": {"a": 10.069, "c": 11.401}, "sites": [["Hf", "2b", 0, 0, 0], ["Hf", "4f", "1/3", "2/3", 0.0296], ["Mo", "12i", 0.0166, 0.3429, 0.6529], ["O", "12i", 0.0052, 0.1693, 0.1047], ["O", "12i", 0.0514, 0.3643, 0.8001], ["O", "12i", 0.1634, 0.4966, 0.1307], ["O", "12i", 0.1618, 0.5008, 0.5721]], "relaxed_in": "r²SCAN+rVV10", "starting_structure": "a calculated one from the Materials Project"}, "ground_state": {"method": "r²SCAN+rVV10", "program": "dft", "energy_above_hull_meV_per_atom": 22, "band_gap_eV": 3.64, "band_gap_with_spin_orbit_eV": 3.57, "magnetic_order": "none"}, "notes_on_the_results": {"notes": ["With 2% less and more volume (steps of 0.02 in ln V), and the shape and atoms relaxed, the pressure changes by +0.63 and −0.49 GPa, which is a bulk modulus of 27.9 GPa. Each 1% of volume changes a by 0.07% and c by 0.86%.", "The r²SCAN+rVV10 gap changes by −4 meV when squeezed and by +10 meV when stretched, so dE/d ln V is 0.35 eV and dE/dP is −12.6 meV per GPa. The two sides differ, so that slope is rough.", "The least direct gap changes by +5 meV when squeezed and by +1 meV when stretched, so its dE/d ln V is −0.09 eV and its dE/dP is 3.2 meV per GPa. The two sides differ, so that slope is rough.", "A slope of under 1 eV in the volume is within the method's error, so even its sign is unsure.", "The remaining notes are on the crystal's structure and ground state.", "The crystal lies 22 meV per atom above another structure of this formula, one from the Materials Project in space group C2/c."]}, "run_times": {"this_property": ["r²SCAN+rVV10 relaxation in a fixed cell, 5 runs (66 atoms, 4×4×4 k-mesh): from 37 s (1 step) to 2.0 min (6 steps) on 16 vCPUs (AMD EPYC), summing to 7.4 min.", "r²SCAN+rVV10 single point with band energies, 3 runs (66 atoms, 12 k-points, bands at 26 k-points): 33 to 47 s each on 16 vCPUs (AMD EPYC), summing to 2.0 min.", "Together these used 2.5 vCPU-hours."]}}